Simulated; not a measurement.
{"formula": "Y3Ni3Ga8", "space_group": "C2/m", "property": "relaxed structure and formation energy", "method": {"name": "r²SCAN", "program": "dft", "known_error": "On alloys and other crystals with few anions or none in our tests, it missed measured formation enthalpies by 0.05 eV per atom and volumes by 1.5% on average. Its competing phases and elements may have used any of our builds. Put on one zero, their energies agreed within 0.13 meV per atom in nine of ten, but about one magnetic run in fifty ended in another state."}, "notes": ["A learned potential took the relaxation's first steps, and DFT finished it. No distortion of lower symmetry was looked for, except any that an order of spins or orbitals brings, so the crystal may be unstable against one.", "The hull is built from a list of measured and predicted phases of these elements, in the same method. Most of those were relaxed by a learned potential and then loosely by DFT, which in a few left the potential's cell as it was.", "In our tests the cohesive energies of 22 transition metals missed by 0.4 eV per atom on average, and a compound carries its elements' errors in proportion.", "The states at the Fermi level are averaged over about 0.1 eV.", "A label such as Y1 counts that element's sites, in the structure's order.", "The formation energy is relative to hcp Y (ferromagnetic in r²SCAN, unlike the real metal; the moments lower that metal by about 40 meV per Y atom), ferromagnetic fcc Ni and α-Ga."], "values": {"formation_energy_eV_per_atom": -0.597, "energy_above_hull_meV_per_atom": 63, "cohesive_energy_eV_per_atom": 4.1, "band_gap_eV": 0.0, "states_at_fermi_level_per_eV_per_atom": 0.36, "unenhanced_sommerfeld_coefficient_mJ_per_K2_per_mol_of_atoms": 0.86, "density_g_per_cm3": 7.03, "volume_Å3_per_atom": 16.88, "magnetic_order": "none", "dimensions_of_bonding": 3, "is_polar": false, "nearest_neighbours_Å": {"Ni–Ga": 2.38, "Y–Ga": 2.93}, "neighbours": {"Y1": "8 Ga (4 at 3.05, 2 at 3.11 and 2 at 3.12 Å), 4 Ni at 3.12 Å and 2 Y at 3.66 Å [4 more Ga at 3.58 Å]", "Y2": "11 Ga at 2.93 to 3.42 Å, 5 Ni (2 at 3.06, 1 at 3.25 and 2 at 3.38 Å) and 1 Y at 3.66 Å", "Ni1": "8 Ga (2 at 2.51, 4 at 2.62 and 2 at 2.80 Å) and 4 Y at 3.38 Å", "Ni2": "5 Ga at 2.38 to 2.55 Å and 5 Y (2 at 3.06, 2 at 3.12 and 1 at 3.25 Å)", "Ga1": "1 Ni at 2.51 Å, 5 Ga (2 at 2.60, 2 at 2.79 and 1 at 2.81 Å) and 4 Y (2 at 2.95, 1 at 3.12 and 1 at 3.21 Å)", "Ga2": "4 Ni (2 at 2.40, 1 at 2.55 and 1 at 2.80 Å), 2 Ga at 2.84 Å and 4 Y (2 at 3.00, 1 at 3.03 and 1 at 3.11 Å)", "Ga3": "1 Ni at 2.38 Å, 4 Ga (2 at 2.60, 1 at 2.69 and 1 at 2.81 Å) and 5 Y (2 at 2.93, 2 at 3.05 and 1 at 3.42 Å)", "Ga4": "3 Ni (1 at 2.42 and 2 at 2.62 Å), 6 Ga at 2.69 to 3.11 Å and 2 Y at 2.98 and 3.16 Å"}, "shortest_distances_of_other_pairs_Å": {"Ni–Ni": 3.74}, "lowest_mixture_of_other_formulas": [{"formula": "YNiGa2", "space_group": "Cmmm", "share_of_atoms": 0.476, "formation_energy_eV_per_atom": -0.708, "structure_is_by_analogy": true}, {"formula": "YGa2", "space_group": "P6/mmm", "share_of_atoms": 0.286, "formation_energy_eV_per_atom": -0.773, "structure_is_from": "the Materials Project"}, {"formula": "Ni2Ga3", "space_group": "P-3m1", "share_of_atoms": 0.238, "formation_energy_eV_per_atom": -0.426, "structure_is_from": "the Materials Project"}], "energy_above_that_mixture_meV_per_atom": 63}, "structure": {"cell": {"a": 15.363, "b": 4.213, "c": 8.885, "beta": 124.74}, "sites": [["Y", "2a", 0, 0, 0], ["Y", "4i", 0.2902, 0, 0.2932], ["Ni", "2c", 0, 0, 0.5], ["Ni", "4i", 0.3491, 0, 0.9955], ["Ga", "4i", 0.1353, 0, 0.427], ["Ga", "4i", 0.154, 0, 0.8779], ["Ga", "4i", 0.3486, 0, 0.7267], ["Ga", "4i", 0.4921, 0, 0.3177]], "relaxed_in": "r²SCAN", "before_relaxation": {"source": "a calculated one from the Alexandria database", "space_group": "C2/m", "cell": {"a": 15.449, "b": 4.258, "c": 9.026, "beta": 125.08}, "sites": [["Y", "2a", 0, 0, 0], ["Y", "4i", 0.2911, 0, 0.2924], ["Ni", "2c", 0, 0, 0.5], ["Ni", "4i", 0.3489, 0, 0.9949], ["Ga", "4i", 0.1368, 0, 0.4283], ["Ga", "4i", 0.1525, 0, 0.8754], ["Ga", "4i", 0.3484, 0, 0.7281], ["Ga", "4i", 0.4931, 0, 0.3184]]}}, "notes_on_the_results": {"notes": ["The YNiGa₂ in the mixture lies 14 meV per atom below a measured form, which is in space group Cmcm (COD 1523101).", "Another structure of this formula, one from the Materials Project in space group Cm, lies 1 meV per atom below the crystal, which counts as a tie, and its volume is about 2% larger.", "No lower state came from starting with parallel or opposed spins."]}, "run_times": {"relaxation_and_ground_state": ["The learned potential PET-OMat, first guess at the structure, which DFT may not use (14 atoms): 8 s on 4 vCPUs (AMD EPYC).", "r²SCAN single point, 4 runs (14 atoms): from 20 s (135 k-points, light settings) to 41 s (48 k-points, spin-polarised) on 4 vCPUs (Intel Xeon), summing to 2.0 min.", "r²SCAN single point, 9 runs: from 9 s (14 atoms, 135 k-points, spin-polarised, light settings) to 45 s (14 atoms, 400 k-points) on 16 vCPUs, summing to 4.1 min.", "r²SCAN relaxation (14 atoms, 189 k-points, 6 steps): 25 s on 16 vCPUs (Intel Xeon).", "r²SCAN single point with band energies (14 atoms, 225 k-points, bands at 258 k-points): 28 s on 16 vCPUs (Intel Xeon).", "Together these used 88 vCPU-minutes."]}}